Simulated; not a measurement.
{"formula": "K2Na3TlI6", "space_group": "C2/m", "property": "orbital make-up of the electronic states", "method": {"name": "r²SCAN+rVV10, with Löwdin's projections of the states", "program": "our DFT code", "known_error": "In our tests on 61 crystals, our DFT code and VASP agreed within 0.05 eV on a centre and 1 point on a share nine times in ten, but another choice of orbitals often changes a share by 10 to 60% of itself, and typically moves a centre by 0.1 eV, or by 0.3 for an early metal's d and 0.7 for a metal's p."}, "notes": ["Our DFT code projects the states on free atoms' orbitals, made orthogonal by Löwdin's method, and our own script averages over energy, so counts and shares are approximate.", "A shell's centre is the mean energy of the middle 80% of its filled states, over all its element's atoms, and its marks are the means around their 10% and 90% points. Its count includes its share of the bonds, so a formally empty shell has one too.", "Energies are from the valence-band top, and states are counted down to −17 eV. A shell may have gaps between its marks, so its centre is a mean and needn't be a level. Weight in a distant band can pull a mark far out, and the centre too.", "The shares of the highest filled and the lowest empty state are means over any states that are degenerate with them. Those within 0.3 eV can differ, since a flatter band nearby can outweigh that state.", "The rest of the states lies in shells that aren't named, such as most elements' outer s, or in no orbital, as between the atoms. Most metals' empty p shells aren't projected on, so their neighbours' counts and shares take in part of that weight.", "These states are calculated without spin–orbit coupling, which would split I 5p and Tl 6p.", "The remaining notes are on the crystal's structure and ground state.", "Without spin–orbit coupling, the gap in r²SCAN+rVV10 of a halide of Tl or Pb is typically about 10% too narrow.", "With spin–orbit coupling a gap in r²SCAN+rVV10 is usually too narrow, so it needn't be nearer the real one than the gap without."], "values": {"filled_shells": {"K 3p": {"electrons_per_atom": 6.0, "centre_eV": -12.98, "lower_mark_eV": -13.0, "upper_mark_eV": -12.9}, "Tl 6s": {"electrons_per_atom": 2.0, "centre_eV": -3.87, "lower_mark_eV": -4.7, "upper_mark_eV": -0.3}, "Tl 6p": {"electrons_per_atom": 1.0, "centre_eV": null, "lower_mark_eV": null, "upper_mark_eV": -1.2}, "I 5p": {"electrons_per_atom": 5.6, "centre_eV": -1.36, "lower_mark_eV": -2.2, "upper_mark_eV": -0.7}}, "shares_within_0.3_eV_of_the_valence_band_top_percent": {"I 5p": 77, "Tl 6s": 21, "the rest": 2}, "shares_within_0.3_eV_of_the_conduction_band_bottom_percent": {"Tl 6p": 66, "I 5p": 11, "the rest": 23}, "shares_of_the_highest_filled_state_percent": {"I 5p": 77, "Tl 6s": 22, "the rest": 1}, "shares_of_the_lowest_empty_state_percent": {"Tl 6p": 70, "I 5p": 13, "the rest": 17}}, "structure": {"cell": {"a": 20.758, "b": 4.695, "c": 9.549, "beta": 104.66}, "sites": [["K", "4i", 0.3342, 0, 0.1694], ["Na", "2a", 0, 0, 0], ["Na", "4i", 0.3336, 0, 0.6682], ["Tl", "2c", 0, 0, 0.5], ["I", "4i", 0.1615, 0, 0.0954], ["I", "4i", 0.1724, 0, 0.5681], ["I", "4i", 0.494, 0, 0.7647]], "relaxed_in": "r²SCAN+rVV10", "starting_structure": "a calculated one from the Alexandria database"}, "ground_state": {"method": "r²SCAN+rVV10", "program": "our DFT code", "energy_above_hull_meV_per_atom": 12, "magnetic_order": "none"}, "notes_on_the_results": {"notes": ["Part of Tl 6p lies far down, among the s bands, which pull its lower mark down to −11.5 eV, and can pull its centre too, which comes out at −3.17 eV, so neither is given as a value.", "The highest energy at which K 3p holds most of the states is −12.89 eV, and the next band begins 1.05 eV above that."]}, "run_times": {"this_property": ["Our DFT code, r²SCAN+rVV10 single point with density of states (12 atoms, 108 k-points, 864-point k-mesh for the density of states): 1.8 min on 16 vCPUs (Intel Xeon)."]}}